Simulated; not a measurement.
{"formula": "BaRh2GaGe", "space_group": "I4mm", "property": "surface energy and work function", "of": {"face": "(0 0 1)", "terminations": ["half a plane of Ba, with Ge at 1.69 Å beneath it as cut", "half a plane of Ba, with Ga at 1.71 Å beneath it as cut"]}, "method": {"name": "r²SCAN on a slab", "program": "dft", "known_error": "In our r²SCAN tests, work functions were 0.2 eV too low on average and up to 0.7 (37 faces of 16 crystals), and five elements' mean surface energies within 21% of measurement; compounds' are untested."}, "notes": ["The surface stress is rough: in our test on one face of a metal, it went from 0.8 to 1.9 N/m with the mesh and the thickness.", "The cut leaves half of one plane on each side, and a face that ends in a whole plane can have very different values.", "The cut breaks 21.7 Ba–Rh (3.54 to 3.61 Å), 10.8 Ba–Ga (3.49 Å) and 10.8 Ba–Ge (3.48 Å) bonds per nm², for the two new faces together.", "The slab's two sides differ, so its energy and stress are their means, and any pair of numbers is in the order of the terminations.", "The slab is bare and stoichiometric. A learned potential (PET-OMat) chose its cut and starting positions, from which r²SCAN relaxed it, with its middle held. A reconstruction may have been missed, and no other thickness was tried."], "structure": {"cell": {"a": 4.294, "c": 11.458}, "sites": [["Ba", "2a", 0, 0, 0], ["Rh", "4b", 0, 0.5, 0.2462], ["Ga", "2a", 0, 0, 0.3505], ["Ge", "2a", 0, 0, 0.6475]], "relaxed_in": "r²SCAN", "starting_structure": "a calculated one from the Open Quantum Materials Database", "slab": {"atoms": 30, "thickness_A": 17.2, "surface_cell": {"a": 6.07, "b": 6.07, "gamma": 90.0}}}, "values": {"mean_surface_energy_J_per_m2": 0.81, "work_function_eV": [1.37, 1.53], "mean_tensile_surface_stress_averaged_over_directions_N_per_m": 0.3, "outer_atoms_move_out_from_slab_middle_A": [{"Ba": -0.35}, {"Ba": -0.34}]}, "ground_state": {"method": "r²SCAN", "program": "dft", "energy_above_hull_meV_per_atom": 10, "magnetic_order": "none"}, "run_times": {"this_property": ["The learned potential PET-OMat, first guess at the structure, which DFT may not use (5 atoms): 9 s on 4 vCPUs (Intel Xeon).", "The learned potential PET-OMat, screening and relaxations of candidate slabs, 3 runs (at most 112 atoms): from 32 s (1 face) to 2.4 min (12 faces) on 16 vCPUs, summing to 3.8 min.", "r²SCAN relaxation in a fixed cell, 4 runs (cell with vacuum): from 44 s (30 atoms, 36 k-points, 4 steps) to 2.0 min (40 atoms, 30 k-points, 5 steps) on 16 vCPUs (AMD EPYC), summing to 4.5 min.", "r²SCAN single point, 6 runs: from 28 s (10 atoms, 972 k-points) to 2.0 min (40 atoms, 63 k-points, cell with vacuum) on 16 vCPUs (AMD EPYC), summing to 6.1 min.", "r²SCAN single point, 2 runs (5 atoms): 81 s (2,873 k-points) and 1.9 min (2,093 k-points) on 4 vCPUs (AMD EPYC).", "Together these used 4.1 vCPU-hours.", "These runs were for 4 cuts of its faces together."]}}